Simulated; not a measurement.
{"formula": "GdNiB5O10", "space_group": "P2_1/c", "property": "relaxed structure and formation energy", "method": {"name": "r²SCAN+U (U = 2.4 eV on Ni)", "program": "dft", "known_error": "On oxides and halides with a U in our tests, it missed measured formation enthalpies by 0.03 eV per atom and volumes by 1% on average. Its competing phases and elements may have used any of our builds. Put on one zero, their energies agreed within 0.13 meV per atom in nine of ten, but about one magnetic run in fifty ended in another state."}, "notes": ["A learned potential took the relaxation's first steps, and DFT finished it. No distortion of lower symmetry was looked for, except any that an order of spins or orbitals brings, so the crystal may be unstable against one.", "The hull is built from a list of measured and predicted phases of these elements, in the same method. Most of those were relaxed by a learned potential and then loosely by DFT, which in a few left the potential's cell as it was.", "The energies of the metals with a U, and of O₂, F₂ and Cl₂, each have a shift that is fitted to measured formation enthalpies.", "A label such as B1 counts that element's sites, in the structure's order.", "Our list of phases has no other structure of this formula, so none was compared.", "In our tests on oxides, the gap in r²SCAN with a U missed measured ones by 0.5 eV on average, and was about as often too wide as too narrow.", "r²SCAN+U can choose the wrong magnetic order, or give one to a crystal that really has none."], "caution": "Some of these results are doubtful; see the notes after them.", "values": {"formation_energy_eV_per_atom": -2.737, "energy_above_hull_meV_per_atom": 0, "band_gap_eV": 3.95, "gap_is_direct": false, "least_direct_gap_eV": 4.12, "density_g_per_cm3": 4.69, "volume_Å3_per_atom": 8.95, "magnetic_order": "ferrimagnetic", "kind_of_order_is_decided_in_this_method": false, "net_moment_μB_per_formula_unit": 5.0, "dimensions_of_bonding": 3, "is_polar": false, "nearest_neighbours_Å": {"B–O": 1.34, "Ni–O": 2.03, "Gd–O": 2.27}, "neighbours": {"Gd": "10 O at 2.27 to 2.85 Å", "Ni": "6 O at 2.03 to 2.42 Å", "B1, B3 and B4": "4 O at 1.45 to 1.50 Å", "B2 and B5": "3 O at 1.34 to 1.39 Å", "O1 and O6": "2 B at 1.37 to 1.46 Å (121 to 122° apart) and 1 Gd at 2.41 to 2.50 Å", "O2": "2 B at 1.47 and 1.48 Å (125° apart) and 2 Gd at 2.60 and 2.64 Å", "O3": "1 B at 1.34 Å and 2 Gd at 2.27 and 2.34 Å", "O4": "2 B at 1.47 Å (121° apart), 1 Gd at 2.41 Å and 1 Ni at 2.42 Å", "O5": "2 B at 1.50 Å (121° apart), 1 Ni at 2.16 Å and 1 Gd at 2.85 Å", "O7 and O10": "2 B at 1.37 to 1.50 Å (119 to 123° apart) and 1 Ni at 2.03 to 2.08 Å", "O8": "2 B at 1.36 and 1.50 Å (122° apart) and 1 Gd at 2.72 Å", "O9": "1 B at 1.38 Å, 2 Ni at 2.05 and 2.09 Å and 1 Gd at 2.43 Å"}, "shortest_distances_of_other_pairs_Å": {"Gd–B": 2.74, "Ni–Ni": 3.18, "Gd–Ni": 3.45, "Gd–Gd": 3.96}, "lowest_mixture_of_other_formulas": [{"formula": "GdB5O9", "space_group": "P2_1/c", "share_of_atoms": 0.441, "formation_energy_eV_per_atom": -2.91, "structure_is_by_analogy": true}, {"formula": "NiB2O4", "space_group": "C2/c", "share_of_atoms": 0.309, "formation_energy_eV_per_atom": -2.258, "structure_is_from": "the Materials Project"}, {"formula": "Gd2NiB4O10", "space_group": "P2_1/c", "share_of_atoms": 0.25, "formation_energy_eV_per_atom": -2.954, "structure_is_by_analogy": true}], "energy_above_that_mixture_meV_per_atom": -18}, "measured": ["Measured at an unlisted temperature: a = 8.514 Å, b = 7.554 Å, c = 12.287 Å and β = 129.93° (Campá et al., Journal of Alloys and Compounds, 1995; COD 1511544). The relaxed volume is 0.5% larger. In the measured cell, the relaxed fractional coordinates put every atom within 0.07 Å of its measured place.", "Measured: volume 8.91 Å³/atom (diffraction)."], "structure": {"cell": {"a": 8.533, "b": 7.564, "c": 12.307, "beta": 129.98}, "sites": [["Gd", "4e", 0.0556, 0.1794, 0.2375], ["Ni", "4e", 0.4712, 0.5897, 0.8713], ["B", "4e", 0.0866, 0.6759, 0.6048], ["B", "4e", 0.1556, 0.6017, 0.994], ["B", "4e", 0.2794, 0.0337, 0.0567], ["B", "4e", 0.3413, 0.575, 0.255], ["B", "4e", 0.4767, 0.1881, 0.9107], ["O", "4e", 0.0272, 0.7284, 0.9813], ["O", "4e", 0.0958, 0.1082, 0.9205], ["O", "4e", 0.1187, 0.5562, 0.8743], ["O", "4e", 0.1913, 0.7044, 0.2273], ["O", "4e", 0.2344, 0.5288, 0.6496], ["O", "4e", 0.3143, 0.0925, 0.8], ["O", "4e", 0.3134, 0.5346, 0.1242], ["O", "4e", 0.3299, 0.6236, 0.51], ["O", "4e", 0.4217, 0.1509, 0.4292], ["O", "4e", 0.4558, 0.1518, 0.1385]], "relaxed_in": "r²SCAN+U (U = 2.4 eV on Ni)", "before_relaxation": {"source": "a measured one from the Crystallography Open Database", "space_group": "P2_1/c", "cell": {"a": 8.514, "b": 7.554, "c": 12.287, "beta": 129.93}, "sites": [["Gd", "4e", 0.0557, 0.1798, 0.2375], ["Ni", "4e", 0.4722, 0.5902, 0.8718], ["B", "4e", 0.0882, 0.6769, 0.6055], ["B", "4e", 0.1589, 0.6017, 0.9962], ["B", "4e", 0.2776, 0.0348, 0.0562], ["B", "4e", 0.3407, 0.573, 0.2564], ["B", "4e", 0.4793, 0.1886, 0.9118], ["O", "4e", 0.0265, 0.7264, 0.9819], ["O", "4e", 0.0956, 0.1097, 0.919], ["O", "4e", 0.1183, 0.5557, 0.8756], ["O", "4e", 0.1962, 0.71, 0.232], ["O", "4e", 0.2353, 0.5287, 0.6502], ["O", "4e", 0.3131, 0.0933, 0.8004], ["O", "4e", 0.3134, 0.5358, 0.1246], ["O", "4e", 0.3294, 0.6255, 0.5104], ["O", "4e", 0.4222, 0.1514, 0.4285], ["O", "4e", 0.4542, 0.1529, 0.1367]]}}, "notes_on_the_results": {"notes": ["The lowest orders that were compared lie within 1 meV per magnetic atom of each other, so in this method the crystal would order only below about 10 K, if at all, unless other pairs of spins couple more strongly.", "Through its 10 O, Gd shares edges with 2 Gd, 1 Ni and 5 B, and corners with 2 Ni and 7 B. Through its 6 O, Ni shares edges with 1 Gd, 1 Ni and 2 B, and corners with 2 Gd and 6 B. Through its 3 to 4 O, each B shares edges with 0 to 2 Gd and 0 to 1 Ni, and corners with 1 to 2 Gd, 0 to 2 Ni and 2 to 4 B (B–O–B 119 to 125°).", "The formation energy is relative to ferromagnetic hcp Gd, Ni's fitted energy, α-rhombohedral B and O₂'s fitted energy.", "The relaxed crystal is itself among the listed phases, one from the Materials Project, and the Materials Project or the COD lists a sample in its space group.", "The magnetic order is undecided, since the lowest states are too close to rank with confidence.", "Occupations of the d shells' natural orbitals, out of 1 for each spin, with U = 2.4 eV on Ni: Ni, majority 1.00 × 5 and minority 1.00 × 3, 0.13, 0.10.", "The band gap runs from the top of the valence bands at a point near k = (0, 0.29, 0) in the minority spin to the bottom of the conduction bands at Γ in the other. At their nearest, the two edges' k-points lie 0.24 Å⁻¹ apart. The least direct gap within one spin lies at Γ. Here k is in the reciprocal axes of the conventional cell."]}, "run_times": {"relaxation_and_ground_state": ["The learned potential PET-OMat, first guess at the structure, which DFT may not use (68 atoms): 25 s on 4 vCPUs (AMD EPYC).", "r²SCAN+U single point, 57 runs (spin-polarised): from 17 s (68 atoms, 3×3×3 k-mesh, light settings) to 76 s (68 atoms, 75 k-points) on 16 vCPUs (AMD EPYC), summing to 34 min.", "r²SCAN+U relaxation (68 atoms, 3×3×3 k-mesh, spin-polarised, 6 steps): 48 s on 16 vCPUs (AMD EPYC).", "r²SCAN+U single point with band energies, 2 runs (68 atoms, 75 k-points, spin-polarised): 79 s (bands at 14 k-points) and 1.9 min (bands at 71 k-points) on 16 vCPUs (AMD EPYC).", "Together these used 10 vCPU-hours."]}}